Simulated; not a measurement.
{"formula": "K2TlZn2F7", "space_group": "I4/mmm", "property": "effective masses", "method": {"name": "r²SCAN without spin–orbit coupling or phonons, as the bare bands' conductivity masses, averaged over each edge's carriers at 300 K", "program": "The DFT code and BoltzTraP2 26.3.1", "known_error": "In our tests against HSE06 with spin–orbit coupling, r²SCAN's mean masses were 8% off for the electrons of 12 semiconductors and 13% off for the holes of nine, which were mostly too light."}, "notes": ["A carrier's mass is the harmonic mean over directions.", "The distance to the next band is the least at one k-point, among the states within 0.1 eV of the edge.", "Spin–orbit coupling on its heavy atoms can change the masses markedly.", "Values are capped at 50 mₑ. A heavier mass is only rough, and the interpolation's noise can make it far too light.", "Coordinates of k are in the reciprocal axes of the conventional cell.", "The remaining notes are on the crystal's structure and ground state.", "Without spin–orbit coupling, the gap in r²SCAN of a halide of Tl or Pb is typically about 10% too narrow."], "values": {"electron_mass_mₑ": 0.64, "electron_masses_by_direction_mₑ": {"in the ab plane": 0.63, "along c": 0.66}, "electron_density_of_states_mass_mₑ": 0.63, "effective_density_of_conduction_states_at_300_K_per_cm3": 1.3e+19, "conduction_bottom_at": "zone-boundary point k = (0, 0, 1)", "distance_to_the_next_conduction_band_eV": 0.7, "hole_mass_mₑ": 1.7, "hole_masses_by_direction_mₑ": {"in the ab plane": 1.1, "along c": "over 50"}, "hole_density_of_states_mass_mₑ": 4.5, "effective_density_of_valence_states_at_300_K_per_cm3": 2.4e+20, "valence_top_at": "zone-boundary point k = (0.5, 0, 0.5)", "distance_to_the_next_valence_band_eV": 0.5}, "structure": {"cell": {"a": 4.084, "c": 21.274}, "sites": [["K", "4e", 0, 0, 0.1854], ["Tl", "2a", 0, 0, 0], ["Zn", "4e", 0, 0, 0.4022], ["F", "2b", 0, 0, 0.5], ["F", "4e", 0, 0, 0.3081], ["F", "8g", 0, 0.5, 0.0984]], "relaxed_in": "r²SCAN", "starting_structure": "a calculated one from the Alexandria database"}, "ground_state": {"method": "r²SCAN", "program": "dft", "energy_above_hull_meV_per_atom": 22, "magnetic_order": "none"}, "notes_on_the_results": {"notes": ["Holes, whose edge lies at the zone-boundary point k = (0.5, 0, 0.5): 1.14 mₑ in the ab plane and over 100000 along c, with a harmonic mean of 1.72. Their density-of-states mass, with all bands and valleys, is 4.47 mₑ. At the edge's own wavevector, the next band lies 0.60 eV lower. Among the states within 0.1 eV of the edge, that vertical distance falls to about 0.50 eV."]}, "run_times": {"this_property": ["r²SCAN single point with band energies, 2 runs (12 atoms, 64 k-points): 9 s (bands at 1 k-point) and 22 s (bands at 40 k-points) on 4 vCPUs (Intel Xeon).", "r²SCAN single point with band energies, 4 runs (12 atoms, 64 k-points): from 8 s (bands at 167 k-points) to 20 s (bands at 227 k-points) on 16 vCPUs, summing to 50 s.", "BoltzTraP2, band interpolation and Boltzmann transport (12 atoms, 3 bands, 398 irreducible k-points): 3 s on 4 vCPUs (AMD EPYC).", "Together these used 16 vCPU-minutes."]}}